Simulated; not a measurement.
{"formula": "InGaP2", "space_group": "P-4m2", "property": "point defect", "of": {"defect": "P on Ga's site"}, "method": {"name": "HSE06 supercell at one k-point, with the atoms relaxed from where r²SCAN left them after a search in PBEsol, and corrected for its size, with r²SCAN's changes of energy in a larger supercell of 96 atoms", "program": "VASP 6.6.1, with our DFT code for the band gap and the permittivities, and pydefect 0.10.1 for the correction", "known_error": "This sort of defect wasn't checked systematically, but donors' levels deeper than 0.1 eV were 0.3 eV from measured ones on average, and anion vacancies' 0.5 eV; those tests had no larger supercell and no relaxation in the hybrid."}, "notes": ["Charges from +2 to −2 were calculated, in a supercell of 48 atoms whose images lie 10.6 Å apart. There, at one mean-value k-point, away from Γ, VASP relaxed 17 defect structures with PBEsol, and then, with r²SCAN, the best at each charge that the defect held. A relaxation stops, often at its first step in the second functional, once it is predicted to gain under 4 meV more in the first or 8 meV in the second, and that gain is counted. One that runs out of steps may have up to 50 meV left. The size correction (after Kumagai and Oba) uses a static permittivity of 12.2 to 12.3 by axis.", "Only the nearest neighbours are listed, so longer bonds may be left out.", "The remaining notes are on the crystal's structure and ground state.", "The gap in r²SCAN is typically 20 to 30% too narrow, by our tests."], "caution": "Some of these results are doubtful; see the notes after them.", "structure": {"cell": {"a": 4.002, "c": 5.718}, "sites": [["In", "1a", 0, 0, 0], ["Ga", "1c", 0.5, 0.5, 0.5], ["P", "2g", 0, 0.5, 0.2714]], "relaxed_in": "r²SCAN", "starting_structure": "an ordered model of a disordered alloy, made by putting other elements into a structure from the Materials Project or the Crystallography Open Database and relaxing it with the learned potential PET-OMat"}, "values": {"host_band_gap_eV": 1.76, "stable_charges": [2, 1, 0], "transition_levels": [{"charges": "+2/+1", "above_valence_band_eV": 0.97, "below_conduction_band_eV": 0.79}, {"charges": "+1/0", "above_valence_band_eV": 1.11, "below_conduction_band_eV": 0.65}], "capture_of_a_carrier": {"charge_before": 1, "captures": "hole", "zero_phonon_line_eV": 0.97, "relaxation_energy_eV": 0.4, "mean_phonon_energy_meV": 34, "huang_rhys_factor": 11.9, "classical_barrier_to_nonradiative_capture_eV": 0.2, "emission_peak_if_radiative_eV": 0.57, "emission_width_at_300_K_eV": 0.36}}, "ground_state": {"method": "r²SCAN", "program": "our DFT code", "energy_above_hull_meV_per_atom": 29, "magnetic_order": "none"}, "notes_on_the_results": {"notes": ["VASP then relaxed the perfect cell and five of the defect's structures in HSE06, on the same lattice. The perfect cell's atoms moved by up to 0.01 Å, which gained 0.00 eV, and the defect's structures were given the same moves beforehand. The valence-band top is the perfect cell's highest level, moved by r²SCAN's step from its k-point to the true top. The gap of 1.76 eV is HSE06's by our DFT code on r²SCAN's structure, plus the 0.01 eV by which relaxing widened it at the cell's k-point.", "With r²SCAN, VASP also relaxed the states that are stable or nearly so in a larger supercell, of 96 atoms whose images lie 14.0 Å apart, and corrected them likewise. That changed their energies by −0.03 eV at +2, +0.12 eV at +1, +0.17 eV at 0, +0.15 eV at −1 and +0.31 eV at −2. HSE06 wasn't run in that cell, and its energies at those charges are given the same changes. A still larger cell might move a level by up to as much again, either way.", "As the Fermi level rises through the gap, the defect's charge goes from +2 to +1, then 0. (+2/+1) lies 0.97 eV above the valence-band top and 0.79 eV below the conduction-band bottom. (+1/0) lies 1.11 eV above the valence-band top and 0.65 eV below the conduction-band bottom. No negative state was found to be stable in the gap (though the crossing (0/−1) lies only 0.07 eV inside the conduction band).", "Counting from the valence-band top, the study from r²SCAN's energies, in HSE06's gap of 1.75 eV on r²SCAN's structure, has (+2/+1) at 0.81 eV; (+1/0) at 1.02 eV; (0/−1) at 1.68 eV.", "At a charge of +2, it has 4 P at 2.25 Å, where Ga had 4 P at 2.39 Å. At a charge of +1, with one unpaired electron and 62% of the atoms' spin on three P, it has 4 P at 2.27 to 2.35 Å, where Ga had 4 P at 2.39 Å. At a charge of 0, it has 4 P at 2.30 to 2.44 Å, where Ga had 4 P at 2.39 Å.", "At a charge of −2 it can rearrange, but the best such structure that was found misses being stable by 0.44 eV where it comes nearest: it has 3 P at 2.19 to 2.51 Å, where Ga had 4 P at 2.39 Å, and lies 0.8 Å off the site.", "The defect's own relaxation in HSE06 gained 0.01 eV at +2, 0.01 eV at +1, 0.01 eV at 0, 0.01 eV at −1 and 0.01 eV at −2.", "At a charge of +1 the defect can capture a hole from the valence-band top, which frees 0.97 eV. The atoms then move, by 2.5 amu^½ Å in mass-weighted distance, and give 0.40 eV to phonons, so the emission peaks at 0.57 eV. Of that relaxation, 0.06 eV is the correction for the cell's size, mostly for the ions' polarisation beyond it. The motion and its forces are only those within the cell. By the forces that set off that motion, the phonons' mean energy is 34 meV, and so the Huang–Rhys factor is 12. That makes the band 0.27 eV wide at half its height in the cold, and 0.36 eV at 300 K. The two states' parabolas cross 0.20 eV up, which is the classical barrier to capture without light. Any error in HSE06's gap passes into these energies. Stiff modes rule the phonons' mean energy, so the Huang–Rhys factor is a lower bound. In our one test, HSE06 put the emission of C in GaN 0.6 eV too low.", "The charge +1 is stable by only 0.07 eV, which is within this method's error, so it may not be stable at all.", "The remaining notes are on the crystal's structure and ground state.", "Another structure of this formula, one from Alexandria in space group I-42d, lies 17 meV per atom below the crystal."]}, "run_times": {"this_property": ["Our DFT code, r²SCAN single point (4 atoms, 96 k-points): 8 s on 4 vCPUs (Intel Xeon Platinum 8488C).", "Our DFT code, HSE06 single point with band energies (4 atoms, 245 k-points, bands at 1 k-point): 27 s on 16 vCPUs (AMD EPYC).", "Our DFT code, r²SCAN single point with band energies (4 atoms, 245 k-points, bands at 4 k-points): 6 s on 4 vCPUs (AMD EPYC).", "Our DFT code, r²SCAN DFPT Γ-point phonons, permittivity and Born charges with their ground state (4 atoms, 256 k-points, 864-point k-mesh for the density and further k-points of its own for the field's response): 58 s on 4 vCPUs (Intel Xeon 6975P-C).", "pydefect, finite-size charge corrections, 26 runs: 2 to 3 s each on 4 vCPUs (AMD EPYC), summing to 56 s.", "Its runs, timed or not, include those on the perfect crystal, and the semilocal search for the defect's structures."]}}